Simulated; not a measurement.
{"formula": "Rb2Hf6O13", "space_group": "C2/m", "property": "electric field gradients and quadrupole couplings", "method": {"name": "r²SCAN", "program": "dft", "known_error": "In our tests on 74 crystals, 83 quadrupole couplings of various elements lay typically 10% from the measured ones, and within 25% four times in five, though small ones can be far off."}, "notes": ["The gradients are for atoms at rest. Vzz is the tensor's principal value of largest size. A coupling is the size of eQVzz/h, for the isotope's tabulated quadrupole moment Q (Stone, IAEA, INDC(NDS)-0833, 2021). A site's number counts its element's sites in the structure's order.", "Spin–orbit coupling is left out, which can move the gradients at and beside Hf. In our tests it moved some heavy elements' by next to nothing, and Bi's in Bi₂Se₃ by over half.", "The remaining notes are on the crystal's structure and ground state.", "The gap in r²SCAN is typically 20 to 30% too narrow, by our tests."], "caution": "Some of these results are doubtful; see the notes after them.", "values": {"sites": {"Rb": {"Vzz_1e21_V_per_m2": 5.67, "asymmetry": 0.36, "Vzz_axis": "at 82° to its shortest bond (to O)", "isotope": "87Rb", "quadrupole_coupling_size_MHz": 18.3, "highest_NQR_line_MHz": 9.35}, "Hf1": {"Vzz_1e21_V_per_m2": -16.4, "asymmetry": 0.62, "isotope": "177Hf", "quadrupole_coupling_size_MHz": 1336, "highest_NQR_line_MHz": 275}, "Hf2": {"Vzz_1e21_V_per_m2": -27.0, "asymmetry": 0.49, "isotope": "177Hf", "quadrupole_coupling_size_MHz": 2198, "highest_NQR_line_MHz": 460}, "Hf3": {"Vzz_1e21_V_per_m2": -12.3, "asymmetry": 0.22, "isotope": "177Hf", "quadrupole_coupling_size_MHz": 1004, "highest_NQR_line_MHz": 214}, "O1": {"Vzz_1e21_V_per_m2": 1.38, "asymmetry": 0.95, "isotope": "17O", "quadrupole_coupling_size_MHz": 0.855, "highest_NQR_line_MHz": 0.228}, "O2": {"Vzz_1e21_V_per_m2": -1.84, "asymmetry": 0.2, "isotope": "17O", "quadrupole_coupling_size_MHz": 1.14, "highest_NQR_line_MHz": 0.339}, "O3": {"Vzz_1e21_V_per_m2": -2.01, "asymmetry": 0.41, "isotope": "17O", "quadrupole_coupling_size_MHz": 1.24, "highest_NQR_line_MHz": 0.361}, "O4": {"Vzz_1e21_V_per_m2": 0.45, "asymmetry": 0.94, "isotope": "17O", "quadrupole_coupling_size_MHz": 0.281, "highest_NQR_line_MHz": 0.075}, "O5": {"Vzz_1e21_V_per_m2": -0.87, "asymmetry": 0.15, "isotope": "17O", "quadrupole_coupling_size_MHz": 0.539, "highest_NQR_line_MHz": 0.161}, "O6": {"Vzz_1e21_V_per_m2": 1.34, "asymmetry": 0.52, "isotope": "17O", "quadrupole_coupling_size_MHz": 0.827, "highest_NQR_line_MHz": 0.237}, "O7": {"Vzz_1e21_V_per_m2": -2.86, "asymmetry": 0.18, "isotope": "17O", "quadrupole_coupling_size_MHz": 1.77, "highest_NQR_line_MHz": 0.527}}}, "structure": {"cell": {"a": 16.953, "b": 3.996, "c": 9.759, "beta": 99.25}, "sites": [["Rb", "4i", 0.4562, 0, 0.252], ["Hf", "4i", 0.1129, 0, 0.0934], ["Hf", "4i", 0.1714, 0, 0.4349], ["Hf", "4i", 0.2322, 0, 0.7773], ["O", "2a", 0, 0, 0], ["O", "4i", 0.0784, 0, 0.2903], ["O", "4i", 0.1382, 0, 0.6188], ["O", "4i", 0.165, 0, 0.9182], ["O", "4i", 0.2363, 0, 0.2436], ["O", "4i", 0.2934, 0, 0.5724], ["O", "4i", 0.3548, 0, 0.8823]], "relaxed_in": "r²SCAN", "starting_structure": "a guess, made by putting other elements into another crystal's structure, and relaxing or resizing it with learned potentials"}, "ground_state": {"method": "r²SCAN", "program": "dft", "energy_above_hull_meV_per_atom": 11, "magnetic_order": "none"}, "notes_on_the_results": {"notes": ["Where the asymmetry is near 1, Vzz's sign and axis say little."]}, "run_times": {"this_property": ["r²SCAN single point with electric field gradients (21 atoms, 120 k-points): 14 s on 16 vCPUs (Intel Xeon)."]}}